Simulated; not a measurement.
{"material": "monolayer WSe₂ on Cu(111)", "family": "contacts to monolayer semiconductors", "design": {"channel": "WSe2", "contact": "Cu", "face": null}, "system": "monolayer WSe₂ on Cu(111)", "channel": "WSe₂", "contact": "Cu", "contact_structure": "fcc", "contact_face": "(111)", "method": "One unstrained sheet on a slab of the contact, relaxed in r²SCAN+rVV10 by our DFT code, with 0.1 eV of Gaussian smearing, from a structure that the learned potential PET-MAD had chosen and relaxed. The free sheet's HSE06 band edges, with spin–orbit shifts from r²SCAN in VASP, are placed by the electrostatic potential at the sheet's innermost atoms. The values are the cells' weighted mean.", "check_against_measurements": {"summary": "Against published spectra of 18 monolayers on clean conductors (such as those of Bruix et al.), hole barriers were 0.20 eV off (root mean square, and 0.64 at worst), and the change from one channel to another 0.13 eV off, while three monolayer transistors' electron barriers (Xing et al. and Liu et al.) were 0.16 to 0.63 eV under the calculated ones. The change from one contact to another is much less sure: in those spectra it was 0.23 eV off, no better than predicting no change (0.20), and in devices, mostly of thicker flakes that were calculated as one sheet, it was 0.34 eV off against 0.42, a gain that rests on one laboratory's series, with only 5 of 14 large calculated changes measured at half their size or more. One more measured contact gave no result, as its relaxation didn't settle. A later comparison, with one spectrum each of MoSSe, WSSe, PtTe₂, phosphorene, arsenene and PbI₂ (such as that of Sakano et al.), was worse: their hole barriers were 0.38 eV off (0.73 for phosphorene), and a change of channel 0.41 eV, against 0.73 for predicting none. Beyond those, only the dichalcogenides of Mo and W, PtSe₂, InSe and GaSe were compared. The other properties, the metallic compounds and most of the other contacts weren't.", "properties": {"electron barrier": {"bar": "missed, with an error of 0.23 eV in a change of contact in spectra, against 0.20 for predicting no change, though it met the bar in devices and, over all the spectra, for a change of channel", "least_change_taken_as_resolved": "0.45 eV"}, "hole barrier": {"bar": "missed, with an error of 0.23 eV in a change of contact in spectra, against 0.20 for predicting no change, though it met the bar in devices and, over all the spectra, for a change of channel", "least_change_taken_as_resolved": "0.45 eV"}}, "failed": {"a barrier's change between two contacts, against spectra": "an error in a change of 0.23 eV, against a bar of 0.40 and 0.20 for predicting no change, though it beat that against devices"}}, "limits": "This is an ideal, clean and static contact to an undoped sheet, unlike a metal that is evaporated straight onto one. The free sheet's edges are moved rigidly, which leaves out the contact's screening of the gap and the mixing of their states. Barriers read from transistors can be far lower. Only pure Fe, Co and Ni have spin, and no charge density wave is looked for. The sheet can shift one thin slab's work function by up to about 0.3 eV.", "caution": "Some of these results are doubtful; see the notes after them.", "definitions": "The electron barrier is the sheet's conduction edge less the Fermi level, and the hole barrier the Fermi level less its valence edge. The spacing is between the two facing planes of atoms. The work of separation parts the two without letting either relax.", "free_sheet": {"structure": "2H", "lattice_A": [3.299, 3.299], "ionisation_energy_eV": 5.229, "electron_affinity_eV": 3.48}, "values": {"electron_barrier_eV": 0.633, "hole_barrier_eV": 1.116, "work_function_of_slab_underside_eV": 4.932, "vacuum_level_change_on_adding_sheet_eV": -0.81, "rigid_work_of_separation_J_per_m2": 0.802, "spacing_between_outer_planes_A": 2.552}, "cells": [{"contact_thickness": "5 planes", "contact_strains": [0.0006, 0.0006], "area_A2": 65.97, "weight": 0.5, "values": {"electron_barrier_eV": 0.604, "hole_barrier_eV": 1.146, "work_function_of_slab_underside_eV": 4.935, "vacuum_level_change_on_adding_sheet_eV": -0.846, "rigid_work_of_separation_J_per_m2": 0.777, "spacing_between_outer_planes_A": 2.551}, "largest_force_eV_per_A": 0.035, "structure_from_learned_potential": {"cell_A": [[-1.649, 8.57, 0.0], [-6.598, -5.714, 0.0], [0.0, 0.0, 28.068]], "symbols": ["W", "Se", "Se", "W", "Se", "Se", "W", "Se", "Se", "W", "Se", "Se", "W", "Se", "Se", "W", "Se", "Se", "W", "Se", "Se", "Cu", "Cu", "Cu", "Cu", "Cu", "Cu", "Cu", "Cu", "Cu", "Cu", "Cu", "Cu", "Cu", "Cu", "Cu", "Cu", "Cu", "Cu", "Cu", "Cu", "Cu", "Cu", "Cu", "Cu", "Cu", "Cu", "Cu", "Cu", "Cu", "Cu", "Cu", "Cu", "Cu", "Cu", "Cu", "Cu", "Cu", "Cu", "Cu", "Cu", "Cu", "Cu", "Cu", "Cu", "Cu", "Cu", "Cu", "Cu", "Cu", "Cu", "Cu", "Cu", "Cu", "Cu", "Cu", "Cu", "Cu", "Cu", "Cu", "Cu"], "positions_A": [[-5.815, -3.323, 19.38], [-5.817, -1.421, 21.056], [-5.807, -1.418, 17.725], [-7.466, -0.471, 19.378], [-7.464, 1.432, 21.054], [-7.45, 1.433, 17.726], [-4.165, -0.464, 19.39], [-4.165, 1.438, 21.068], [-4.164, 1.438, 17.743], [-5.814, 2.39, 19.39], [-5.815, 4.298, 21.056], [-5.816, 4.288, 17.725], [-0.862, -0.464, 19.379], [-0.863, 1.436, 21.057], [-0.871, 1.444, 17.726], [-2.518, 2.391, 19.391], [-2.52, 4.298, 21.055], [-2.527, 4.287, 17.727], [-4.17, 5.252, 19.379], [-4.16, 7.154, 21.055], [-4.166, 7.166, 17.726], [-0.003, 0.001, 15.158], [-0.827, 4.289, 15.157], [-1.633, 1.884, 15.198], [-2.489, -0.501, 15.203], [-3.301, -2.849, 15.157], [-2.477, 6.193, 15.145], [-3.27, 3.82, 15.206], [-4.126, 1.434, 15.226], [-4.983, -0.95, 15.194], [-5.774, -3.33, 15.14], [-5.763, 3.366, 15.196], [-6.621, 0.98, 15.202], [-6.872, 2.381, 13.152], [-6.048, -1.904, 13.152], [-0.275, 1.428, 13.152], [-1.1, -0.952, 13.152], [-3.574, 5.238, 13.152], [-1.1, 5.714, 13.152], [-1.924, 3.333, 13.152], [-2.749, 0.952, 13.152], [-3.574, -1.428, 13.152], [-4.398, -3.809, 13.152], [-4.398, 2.857, 13.152], [-5.223, 0.476, 13.152], [-5.498, 1.904, 11.101], [-4.673, -2.381, 11.101], [-7.147, 3.809, 11.101], [-7.972, 1.428, 11.101], [-2.199, 4.761, 11.101], [-6.323, -0.476, 11.101], [-7.147, -2.857, 11.101], [-1.374, 0.476, 11.101], [-2.199, -1.904, 11.101], [-4.673, 4.285, 11.101], [-3.024, 2.381, 11.101], [-3.849, 0.0, 11.101], [-4.124, 1.428, 9.044], [-4.948, 5.714, 9.044], [-5.773, 3.333, 9.044], [-6.598, 0.952, 9.044], [-0.825, 4.285, 9.044], [-4.948, -0.952, 9.044], [-5.773, -3.333, 9.044], [0.0, 0.0, 9.044], [-2.474, 6.19, 9.044], [-3.299, 3.809, 9.044], [-1.649, 1.904, 9.044], [-2.474, -0.476, 9.044], [-2.749, 0.952, 7.0], [-3.574, 5.238, 7.0], [-4.398, 2.857, 7.0], [-5.223, 0.476, 7.0], [-6.048, -1.904, 7.0], [-3.574, -1.428, 7.0], [-6.048, 4.761, 7.0], [-6.872, 2.381, 7.0], [-1.1, 5.714, 7.0], [-1.924, 3.333, 7.0], [-0.275, 1.428, 7.0], [-1.1, -0.952, 7.0]]}, "structure_after_dft": {"cell_A": [[-1.649, 8.57, 0.0], [-6.598, -5.714, 0.0], [0.0, 0.0, 28.068]], "symbols": ["W", "Se", "Se", "W", "Se", "Se", "W", "Se", "Se", "W", "Se", "Se", "W", "Se", "Se", "W", "Se", "Se", "W", "Se", "Se", "Cu", "Cu", "Cu", "Cu", "Cu", "Cu", "Cu", "Cu", "Cu", "Cu", "Cu", "Cu", "Cu", "Cu", "Cu", "Cu", "Cu", "Cu", "Cu", "Cu", "Cu", "Cu", "Cu", "Cu", "Cu", "Cu", "Cu", "Cu", "Cu", "Cu", "Cu", "Cu", "Cu", "Cu", "Cu", "Cu", "Cu", "Cu", "Cu", "Cu", "Cu", "Cu", "Cu", "Cu", "Cu", "Cu", "Cu", "Cu", "Cu", "Cu", "Cu", "Cu", "Cu", "Cu", "Cu", "Cu", "Cu", "Cu", "Cu", "Cu"], "positions_A": [[-5.808, -3.316, 19.397], [-5.811, -1.416, 21.069], [-5.796, -1.404, 17.725], [-7.46, -0.463, 19.404], [-7.46, 1.438, 21.074], [-7.442, 1.437, 17.723], [-4.154, -0.457, 19.417], [-4.159, 1.444, 21.087], [-4.156, 1.445, 17.748], [-5.807, 2.392, 19.417], [-5.81, 4.306, 21.069], [-5.805, 4.287, 17.726], [-0.855, -0.46, 19.405], [-0.855, 1.444, 21.071], [-0.874, 1.452, 17.727], [-2.514, 2.4, 19.418], [-2.514, 4.308, 21.075], [-2.524, 4.293, 17.725], [-4.16, 5.258, 19.405], [-4.151, 7.16, 21.074], [-4.156, 7.176, 17.725], [0.012, -0.003, 15.149], [-0.83, 4.275, 15.148], [-1.627, 1.874, 15.198], [-2.484, -0.499, 15.197], [-3.304, -2.846, 15.148], [-2.474, 6.19, 15.141], [-3.273, 3.815, 15.198], [-4.125, 1.43, 15.239], [-4.985, -0.956, 15.192], [-5.772, -3.334, 15.128], [-5.758, 3.367, 15.193], [-6.613, 0.97, 15.192], [-6.872, 2.381, 13.144], [-6.048, -1.904, 13.144], [-0.275, 1.428, 13.144], [-1.1, -0.952, 13.144], [-3.574, 5.238, 13.144], [-1.1, 5.714, 13.144], [-1.924, 3.333, 13.144], [-2.749, 0.952, 13.144], [-3.574, -1.428, 13.144], [-4.398, -3.809, 13.144], [-4.398, 2.857, 13.144], [-5.223, 0.476, 13.144], [-5.498, 1.904, 11.097], [-4.673, -2.381, 11.097], [-7.147, 3.809, 11.097], [-7.972, 1.428, 11.097], [-2.199, 4.761, 11.097], [-6.323, -0.476, 11.097], [-7.147, -2.857, 11.097], [-1.374, 0.476, 11.097], [-2.199, -1.904, 11.097], [-4.673, 4.285, 11.097], [-3.024, 2.381, 11.097], [-3.849, 0.0, 11.097], [-4.124, 1.428, 9.051], [-4.948, 5.714, 9.051], [-5.773, 3.333, 9.051], [-6.598, 0.952, 9.051], [-0.825, 4.285, 9.051], [-4.948, -0.952, 9.051], [-5.773, -3.333, 9.051], [0.0, 0.0, 9.051], [-2.474, 6.19, 9.051], [-3.299, 3.809, 9.051], [-1.649, 1.904, 9.051], [-2.474, -0.476, 9.051], [-2.749, 0.952, 7.011], [-3.574, 5.238, 7.011], [-4.398, 2.857, 7.011], [-5.223, 0.476, 7.011], [-6.048, -1.904, 7.011], [-3.574, -1.428, 7.011], [-6.048, 4.761, 7.011], [-6.872, 2.381, 7.011], [-1.1, 5.714, 7.011], [-1.924, 3.333, 7.011], [-0.275, 1.428, 7.011], [-1.1, -0.952, 7.011]]}}, {"contact_thickness": "6 planes", "contact_strains": [0.0006, 0.0006], "area_A2": 65.97, "weight": 0.5, "values": {"electron_barrier_eV": 0.663, "hole_barrier_eV": 1.086, "work_function_of_slab_underside_eV": 4.93, "vacuum_level_change_on_adding_sheet_eV": -0.774, "rigid_work_of_separation_J_per_m2": 0.826, "spacing_between_outer_planes_A": 2.553}, "largest_force_eV_per_A": 0.038, "structure_from_learned_potential": {"cell_A": [[-1.649, 8.57, 0.0], [-6.598, -5.714, 0.0], [0.0, 0.0, 30.146]], "symbols": ["W", "Se", "Se", "W", "Se", "Se", "W", "Se", "Se", "W", "Se", "Se", "W", "Se", "Se", "W", "Se", "Se", "W", "Se", "Se", "Cu", "Cu", "Cu", "Cu", "Cu", "Cu", "Cu", "Cu", "Cu", "Cu", "Cu", "Cu", "Cu", "Cu", "Cu", "Cu", "Cu", "Cu", "Cu", "Cu", "Cu", "Cu", "Cu", "Cu", "Cu", "Cu", "Cu", "Cu", "Cu", "Cu", "Cu", "Cu", "Cu", "Cu", "Cu", "Cu", "Cu", "Cu", "Cu", "Cu", "Cu", "Cu", "Cu", "Cu", "Cu", "Cu", "Cu", "Cu", "Cu", "Cu", "Cu", "Cu", "Cu", "Cu", "Cu", "Cu", "Cu", "Cu", "Cu", "Cu", "Cu", "Cu", "Cu", "Cu", "Cu", "Cu", "Cu", "Cu", "Cu", "Cu", "Cu", "Cu"], "positions_A": [[-5.815, -3.323, 21.458], [-5.817, -1.422, 23.134], [-5.807, -1.419, 19.803], [-7.466, -0.472, 21.457], [-7.464, 1.431, 23.132], [-7.45, 1.432, 19.804], [-4.166, -0.465, 21.469], [-4.165, 1.437, 23.146], [-4.164, 1.437, 19.821], [-5.814, 2.389, 21.469], [-5.815, 4.297, 23.134], [-5.816, 4.287, 19.804], [-0.862, -0.465, 21.457], [-0.863, 1.436, 23.135], [-0.871, 1.443, 19.805], [-2.518, 2.39, 21.469], [-2.52, 4.297, 23.133], [-2.528, 4.286, 19.805], [-4.169, 5.251, 21.457], [-4.16, 7.153, 23.133], [-4.166, 7.165, 19.805], [-0.002, 0.0, 17.235], [-0.827, 4.288, 17.235], [-1.632, 1.883, 17.276], [-2.487, -0.502, 17.281], [-3.3, -2.85, 17.235], [-2.476, 6.192, 17.221], [-3.27, 3.819, 17.284], [-4.125, 1.432, 17.304], [-4.981, -0.952, 17.271], [-5.773, -3.331, 17.217], [-5.763, 3.364, 17.274], [-6.62, 0.978, 17.28], [-6.872, 2.381, 15.228], [-6.048, -1.904, 15.228], [-0.275, 1.428, 15.228], [-1.1, -0.952, 15.228], [-3.574, 5.238, 15.228], [-1.1, 5.714, 15.228], [-1.924, 3.333, 15.228], [-2.749, 0.952, 15.228], [-3.574, -1.428, 15.228], [-4.398, -3.809, 15.228], [-4.398, 2.857, 15.228], [-5.223, 0.476, 15.228], [-5.498, 1.904, 13.172], [-4.673, -2.381, 13.172], [-7.147, 3.809, 13.172], [-7.972, 1.428, 13.172], [-2.199, 4.761, 13.172], [-6.323, -0.476, 13.172], [-7.147, -2.857, 13.172], [-1.374, 0.476, 13.172], [-2.199, -1.904, 13.172], [-4.673, 4.285, 13.172], [-3.024, 2.381, 13.172], [-3.849, 0.0, 13.172], [-4.124, 1.428, 11.105], [-4.948, 5.714, 11.105], [-5.773, 3.333, 11.105], [-6.598, 0.952, 11.105], [-0.825, 4.285, 11.105], [-4.948, -0.952, 11.105], [-5.773, -3.333, 11.105], [0.0, 0.0, 11.105], [-2.474, 6.19, 11.105], [-3.299, 3.809, 11.105], [-1.649, 1.904, 11.105], [-2.474, -0.476, 11.105], [-2.749, 0.952, 9.045], [-3.574, 5.238, 9.045], [-4.398, 2.857, 9.045], [-5.223, 0.476, 9.045], [-6.048, -1.904, 9.045], [-3.574, -1.428, 9.045], [-6.048, 4.761, 9.045], [-6.872, 2.381, 9.045], [-1.1, 5.714, 9.045], [-1.924, 3.333, 9.045], [-0.275, 1.428, 9.045], [-1.1, -0.952, 9.045], [-1.374, 0.476, 7.0], [-2.199, 4.761, 7.0], [-3.024, 2.381, 7.0], [-3.849, 0.0, 7.0], [-4.673, -2.381, 7.0], [-3.849, 6.666, 7.0], [-4.673, 4.285, 7.0], [-5.498, 1.904, 7.0], [-6.323, -0.476, 7.0], [-7.147, -2.857, 7.0], [-7.147, 3.809, 7.0], [-7.972, 1.428, 7.0]]}, "structure_after_dft": {"cell_A": [[-1.649, 8.57, 0.0], [-6.598, -5.714, 0.0], [0.0, 0.0, 30.146]], "symbols": ["W", "Se", "Se", "W", "Se", "Se", "W", "Se", "Se", "W", "Se", "Se", "W", "Se", "Se", "W", "Se", "Se", "W", "Se", "Se", "Cu", "Cu", "Cu", "Cu", "Cu", "Cu", "Cu", "Cu", "Cu", "Cu", "Cu", "Cu", "Cu", "Cu", "Cu", "Cu", "Cu", "Cu", "Cu", "Cu", "Cu", "Cu", "Cu", "Cu", "Cu", "Cu", "Cu", "Cu", "Cu", "Cu", "Cu", "Cu", "Cu", "Cu", "Cu", "Cu", "Cu", "Cu", "Cu", "Cu", "Cu", "Cu", "Cu", "Cu", "Cu", "Cu", "Cu", "Cu", "Cu", "Cu", "Cu", "Cu", "Cu", "Cu", "Cu", "Cu", "Cu", "Cu", "Cu", "Cu", "Cu", "Cu", "Cu", "Cu", "Cu", "Cu", "Cu", "Cu", "Cu", "Cu", "Cu", "Cu"], "positions_A": [[-5.808, -3.317, 21.464], [-5.811, -1.417, 23.136], [-5.795, -1.404, 19.792], [-7.459, -0.463, 21.471], [-7.46, 1.438, 23.141], [-7.442, 1.436, 19.791], [-4.154, -0.457, 21.484], [-4.159, 1.444, 23.154], [-4.156, 1.444, 19.815], [-5.806, 2.392, 21.483], [-5.81, 4.305, 23.137], [-5.805, 4.286, 19.793], [-0.855, -0.46, 21.472], [-0.854, 1.444, 23.138], [-0.874, 1.452, 19.794], [-2.513, 2.399, 21.485], [-2.513, 4.308, 23.142], [-2.524, 4.293, 19.792], [-4.16, 5.257, 21.471], [-4.151, 7.159, 23.141], [-4.156, 7.176, 19.792], [0.011, -0.004, 17.214], [-0.83, 4.276, 17.214], [-1.627, 1.874, 17.264], [-2.484, -0.499, 17.263], [-3.304, -2.846, 17.213], [-2.474, 6.19, 17.207], [-3.273, 3.815, 17.264], [-4.125, 1.43, 17.304], [-4.985, -0.956, 17.258], [-5.772, -3.334, 17.194], [-5.758, 3.367, 17.259], [-6.614, 0.97, 17.258], [-6.872, 2.381, 15.211], [-6.048, -1.904, 15.211], [-0.275, 1.428, 15.211], [-1.1, -0.952, 15.211], [-3.574, 5.238, 15.211], [-1.1, 5.714, 15.211], [-1.924, 3.333, 15.211], [-2.749, 0.952, 15.211], [-3.574, -1.428, 15.211], [-4.398, -3.809, 15.211], [-4.398, 2.857, 15.211], [-5.223, 0.476, 15.211], [-5.498, 1.904, 13.163], [-4.673, -2.381, 13.163], [-7.147, 3.809, 13.163], [-7.972, 1.428, 13.163], [-2.199, 4.761, 13.163], [-6.323, -0.476, 13.163], [-7.147, -2.857, 13.163], [-1.374, 0.476, 13.163], [-2.199, -1.904, 13.163], [-4.673, 4.285, 13.163], [-3.024, 2.381, 13.163], [-3.849, 0.0, 13.163], [-4.124, 1.428, 11.115], [-4.948, 5.714, 11.115], [-5.773, 3.333, 11.115], [-6.598, 0.952, 11.115], [-0.825, 4.285, 11.115], [-4.948, -0.952, 11.115], [-5.773, -3.333, 11.115], [0.0, 0.0, 11.115], [-2.474, 6.19, 11.115], [-3.299, 3.809, 11.115], [-1.649, 1.904, 11.115], [-2.474, -0.476, 11.115], [-2.749, 0.952, 9.065], [-3.574, 5.238, 9.065], [-4.398, 2.857, 9.065], [-5.223, 0.476, 9.065], [-6.048, -1.904, 9.065], [-3.574, -1.428, 9.065], [-6.048, 4.761, 9.065], [-6.872, 2.381, 9.065], [-1.1, 5.714, 9.065], [-1.924, 3.333, 9.065], [-0.275, 1.428, 9.065], [-1.1, -0.952, 9.065], [-1.374, 0.476, 7.03], [-2.199, 4.761, 7.03], [-3.024, 2.381, 7.03], [-3.849, 0.0, 7.03], [-4.673, -2.381, 7.03], [-3.849, 6.666, 7.03], [-4.673, 4.285, 7.03], [-5.498, 1.904, 7.03], [-6.323, -0.476, 7.03], [-7.147, -2.857, 7.03], [-7.147, 3.809, 7.03], [-7.972, 1.428, 7.03]]}}], "notes_on_the_results": {"notes": ["some of the sheet's atoms lie about a bond's length from the contact's, so mixed states may lie in its gap"]}, "run_times": ["starting structure from the learned potential PET-MAD, 2 runs (81 to 93 atoms): 38 to 40 s each on 16 vCPUs (AMD EPYC).", "r²SCAN+rVV10 relaxation in our DFT code, 2 runs (81 to 93 atoms): 422 to 792 s each on 16 vCPUs (AMD EPYC).", "r²SCAN+rVV10 single point in our DFT code, 2 runs (81 to 93 atoms): 239 to 300 s each on 60 vCPUs (AMD EPYC).", "r²SCAN+rVV10 single points on the whole and its two parts in our DFT code, 2 runs (81 to 93 atoms): 197 to 332 s each on 16 vCPUs (AMD EPYC)."]}